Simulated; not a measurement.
{"formula": "Zn2Al2Sn", "space_group": "I4/mmm", "property": "electric field gradients and quadrupole couplings", "method": {"name": "r²SCAN", "program": "dft", "known_error": "In our tests on 74 crystals, 83 quadrupole couplings of various elements lay typically 10% from the measured ones, and within 25% four times in five, though small ones can be far off."}, "notes": ["The gradients are for atoms at rest. Vzz is the tensor's principal value of largest size. A coupling is the size of eQVzz/h, for the isotope's tabulated quadrupole moment Q (Stone, IAEA, INDC(NDS)-0833, 2021).", "Spin–orbit coupling is left out, which can move the gradients at and beside Sn. In our tests it moved some heavy elements' by next to nothing, and Bi's in Bi₂Se₃ by over half.", "The remaining notes are on the crystal's structure and ground state.", "r²SCAN puts grey tin, the reference for Sn, about 0.1 eV per atom too far below white tin, the metal (against the real difference in Mehl et al., arXiv:2010.07168). So a metal's formation energy can be about 0.1 eV too high for each Sn atom, as our fit to measured intermetallics also finds, with a wide scatter. That changes its energy above the hull only where elemental Sn is a competing phase."], "caution": "Some of these results are doubtful; see the notes after them.", "values": {"sites": {"Zn": {"Vzz_1e21_V_per_m2": -3.93, "asymmetry": 0.0, "isotope": "67Zn", "quadrupole_coupling_size_MHz": 11.6, "highest_NQR_line_MHz": 3.48}, "Al": {"Vzz_1e21_V_per_m2": 0.72, "asymmetry": 0.0, "Vzz_axis": "along c", "isotope": "27Al", "quadrupole_coupling_size_MHz": 2.56, "highest_NQR_line_MHz": 0.767}, "Sn": {"Vzz_1e21_V_per_m2": null}}}, "structure": {"cell": {"a": 4.013, "c": 11.501}, "sites": [["Zn", "4e", 0, 0, 0.3945], ["Al", "4d", 0, 0.5, 0.25], ["Sn", "2a", 0, 0, 0]], "relaxed_in": "r²SCAN", "starting_structure": "a calculated one from the Open Quantum Materials Database"}, "ground_state": {"method": "r²SCAN", "program": "dft", "energy_above_hull_meV_per_atom": 135, "magnetic_order": "none"}, "notes_on_the_results": {"notes": ["In 10²¹ V/m², Vzz comes out as +1.23 (asymmetry 0.00) at Sn. That isn't given as a value, since it changes much with the k-points.", "By Löwdin's projections, Al's p orbital along the axis of Vzz holds 0.85 electrons, and the two across it 0.80 each on average. These counts move charge from anions to cations, so they compare only between sites with like neighbours, and to about 0.03 electron. In our tests an imbalance of under 0.2 electron followed the gradient poorly.", "At Zn, a coarser mesh of k-points may change the gradient by up to a quarter, or by 0.04 × 10²¹ V/m² where it is small."]}, "run_times": {"this_property": ["r²SCAN single point with electric field gradients, 2 runs (5 atoms): 21 s (2,048 k-points) and 34 s (4,000 k-points) on 4 vCPUs (Intel Xeon).", "r²SCAN single point (5 atoms, 972 k-points): 15 s on 4 vCPUs (Intel Xeon).", "Together these used 4.7 vCPU-minutes."]}}